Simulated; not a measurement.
{"formula": "Cu13TiSb3S16", "space_group": "P-43n", "property": "relaxed structure and formation energy", "method": {"name": "r²SCAN", "program": "dft", "known_error": "On compounds other than oxides and halides in our tests, it missed measured formation enthalpies by 0.06 eV per atom and volumes by 1.6% on average. Its competing phases and elements may have used any of our builds. Put on one zero, their energies agreed within 0.13 meV per atom in nine of ten, but about one magnetic run in fifty ended in another state."}, "notes": ["A learned potential took the relaxation's first steps, and DFT finished it. No distortion of lower symmetry was looked for, except any that an order of spins or orbitals brings, so the crystal may be unstable against one.", "The values with spin–orbit coupling rest on a further run, with no atom moved. All the others leave it out.", "The hull is built from a list of measured and predicted phases of these elements, in the same method. Most of those were relaxed by a learned potential and then loosely by DFT, which in a few left the potential's cell as it was.", "In our tests the cohesive energies of 22 transition metals missed by 0.4 eV per atom on average, and a compound carries its elements' errors in proportion.", "A label such as Cu1 counts that element's sites, in the structure's order.", "Our list of phases has no other structure of this formula, so none was compared.", "r²SCAN puts Cu's and Ag's filled d levels too high, so such a compound's gap is typically 0.6 to 1.1 eV too narrow, and can close."], "caution": "Some of these results are doubtful; see the notes after them.", "structure": {"cell": {"a": 10.743}, "sites": [["Cu", "6c", 0.25, 0.5, 0], ["Cu", "8e", 0.2503, 0.2503, 0.2503], ["Cu", "12f", 0.2546, 0, 0], ["Ti", "2a", 0, 0, 0], ["Sb", "6d", 0.25, 0, 0.5], ["S", "8e", 0.1229, 0.1229, 0.1229], ["S", "24i", 0.1207, 0.1324, 0.6299]], "relaxed_in": "r²SCAN", "before_relaxation": {"source": "a calculated one from the Open Quantum Materials Database", "space_group": "P-43n", "cell": {"a": 10.81}, "sites": [["Cu", "6c", 0.25, 0.5, 0], ["Cu", "8e", 0.2495, 0.2495, 0.2495], ["Cu", "12f", 0.2545, 0, 0], ["Ti", "2a", 0, 0, 0], ["Sb", "6d", 0.25, 0, 0.5], ["S", "8e", 0.123, 0.123, 0.123], ["S", "24i", 0.12, 0.1331, 0.6304]]}}, "values": {"formation_energy_eV_per_atom": -0.431, "energy_above_hull_meV_per_atom": 8, "cohesive_energy_eV_per_atom": 3.77, "band_gap_eV": 0.13, "gap_is_direct": true, "least_direct_gap_eV": 0.13, "density_g_per_cm3": 4.69, "volume_Å3_per_atom": 18.79, "magnetic_order": "none", "formation_energy_with_spin_orbit_eV_per_atom": -0.429, "band_gap_with_spin_orbit_eV": 0.1, "least_direct_gap_with_spin_orbit_eV": 0.1, "dimensions_of_bonding": 3, "is_polar": false, "nearest_neighbours_Å": {"Cu–S": 2.28, "Ti–S": 2.29, "Sb–S": 2.43}, "neighbours": {"Cu1 and Cu2": "4 S at 2.28 to 2.37 Å [CuS₄ tetrahedron]", "Cu3": "4 S (2 at 2.29 and 2 at 2.34 Å) and 1 Ti at 2.74 Å [CuS₄ tetrahedron, angles 106 to 114°]", "Ti": "4 S at 2.29 Å and 6 Cu at 2.74 Å [TiS₄ tetrahedron]", "Sb": "4 S at 2.43 Å [SbS₄ tetrahedron]", "S1": "1 Ti at 2.29 Å and 4 Cu (3 at 2.34 and 1 at 2.37 Å)", "S2": "3 Cu (1 at 2.28 and 2 at 2.29 Å) and 1 Sb at 2.43 Å"}, "shortest_distances_of_other_pairs_Å": {"Cu–Cu": 3.76, "Cu–Sb": 3.76}, "lowest_mixture_of_other_formulas": [{"formula": "Cu9Sb4S12", "space_group": "R3", "share_of_atoms": 0.568, "formation_energy_eV_per_atom": -0.347, "structure_is_by_analogy": true}, {"formula": "CuS", "space_group": "R-3m", "share_of_atoms": 0.242, "formation_energy_eV_per_atom": -0.293, "structure_is_from": "our own calculations"}, {"formula": "Cu4TiS4", "space_group": "I-42m", "share_of_atoms": 0.136, "formation_energy_eV_per_atom": -0.729, "structure_is_from": "the Materials Project"}, {"formula": "CuTi2S4", "space_group": "Fd-3m", "share_of_atoms": 0.053, "formation_energy_eV_per_atom": -1.359, "structure_is_from": "the Materials Project"}], "energy_above_that_mixture_meV_per_atom": 8}, "notes_on_the_results": {"notes": ["With a gap as narrow as this crystal's, r²SCAN can put the wrong valley lowest, as it does in Ge.", "Through its 4 S, Cu1 shares corners with 8 Cu (Cu–S–Cu 111 to 113°) and 4 Sb. Through its 4 S, Cu2 shares corners with 9 Cu (Cu–S–Cu 108 to 113°), 1 Ti and 3 Sb. Through its 4 S, Cu3 shares an edge with 1 Ti, and corners with 10 Cu (Cu–S–Cu 108 to 112°) and 2 Sb. Through its 4 S, Ti shares edges with 6 Cu, and corners with 4 Cu. Through its 4 S, Sb shares corners with 12 Cu.", "The formation energy is relative to fcc Cu, ω-Ti (lower in r²SCAN than its usual form), rhombohedral Sb and orthorhombic S₈.", "The CuS in the mixture lies 8 meV per atom below a measured form, which is in space group P6_3/mmc (COD 9009723).", "The relaxed crystal is itself among the listed phases, one from OQMD.", "No moments survive from a start with parallel spins.", "The band gap is direct, at Γ.", "Spin–orbit coupling changes the gap by at most a third, and on average narrows the direct gaps by under a third of the least one, so the bands are taken not to be inverted by it. Its band edges weren't searched for again with spin–orbit coupling, so its gap with that may be too wide."]}, "run_times": {"relaxation_and_ground_state": ["The learned potential PET-MAD, first guess at the structure, which DFT may not use (66 atoms): 15 s on 4 vCPUs (Intel Xeon).", "r²SCAN single point, 5 runs (66 atoms): from 12 s (32 k-points) to 75 s (3×3×3 k-mesh, spin-polarised, light settings) on 16 vCPUs, summing to 3.2 min.", "r²SCAN relaxation (66 atoms, 3×3×3 k-mesh, 3 steps): 15 s on 16 vCPUs (AMD EPYC).", "r²SCAN single point with band energies, 3 runs (66 atoms, 3×3×3 k-mesh): from 13 s (bands at 3 k-points) to 3.6 min (bands at 26 k-points) on 16 vCPUs, summing to 4.8 min.", "r²SCAN+SOC single point with band energies, 2 runs (66 atoms, 3×3×3 k-mesh, bands at 9 k-points): 4.8 to 5.9 min each on 16 vCPUs (Intel Xeon).", "Together these used 5.1 vCPU-hours."]}}